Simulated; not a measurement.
{"material": "amorphous MgAl₂O₄", "defect": "N in place of O", "method": "These results are calculated by density functional theory, in the hybrid HSE06 unless a key names another functional. The film is modelled by 6 periodic cells, with no surface, which were chosen from 8 for a low energy and a wide gap. First the learned potential PET-MAD-S 1.6 quenched them from the melt at about 60 K/ps, with springs to keep hot anions from pairing. r²SCAN then aged each by keeping whichever of over 100 local disturbances lowered it, and r²SCAN+rVV10 relaxed it to zero stress. Plain r²SCAN then relaxed its atoms once more. Each site is a random O atom of a cell. The film only relaxes about the defect, and isn't melted or annealed with it, so an impurity that was there during growth may be bonded otherwise. Our plane-wave PAW DFT code relaxed each charge at fixed volume and spin, first in r²SCAN (500 eV) from distorted starts and from the neighbouring charges' structures, and then in HSE06 (450 eV) from the best of those, at the k-point (¼, ¼, ¼), with Γ too for the band edges. Spin–orbit coupling and zero-point motion are left out. Charged cells have Kumagai and Oba's correction, and vertical levels that of Gake et al., both in our own code, with the film's dielectric constants from perturbation theory in r²SCAN, at Γ in one to three of its cells.", "known_error": "In our tests, mostly on vacancies, H and main-group guests in oxides and nitrides, a site's thermodynamic level in HSE06 moved by 0.05 eV in VASP at the same structures (root mean square), by 0.2 in a cell four times as large, and by 0.2 with 60% more starts, which moved a mean of six sites by 0.1. Most hardly moved, and a few by 1 eV or more. Those starts moved HSE06's vertical levels by 0.4 eV, and formation energies in both HSE06 and r²SCAN by 0.2, apart from two sites in Si₃N₄. Where we compared them, HSE06's gaps of such cells lay from about 1.5 eV under measured ones (SiO₂ and AlN) to about 1 over (Nb₂O₅), so whether a level near an edge is in a real film's gap isn't settled.", "check_against_measurements": "In HSE06, eleven vertical levels in amorphous oxides were 0.9 eV from measured absorption, photoemission and detrapping energies (root mean square), which misses our bar of 0.6, though an absorption also has the attraction that these leave out. The error in a change was 1.2 eV, against 2.1 for predicting none. HSE06's thermodynamic levels in two silicate glasses failed against redox potentials in melts: under 80% of pairs were in order, and changes were worse than predicting none. A melt compensates each charge and these cells don't, and the errors follow the defect's charge, by about 1 eV for each unit.", "definitions": "A level is the Fermi level at which two relaxed charges are equal in energy, whatever barrier lies between them. A vertical level keeps the atoms of its first charge, and has no attraction between electron and hole. Each method's edges are its own highest filled and lowest empty levels of the same cell with nothing added. They can be tail states, and they and the film's own traps can lie on the miscoordinated atoms that a fast quench leaves. U is the level at which a charge gains an electron less that at which it loses one. It is given only at sites where every carrier is on or beside the defect, so its mean needn't be the difference of the mean levels. A carrier counts as spread if under about half of it lies in a sphere of 15 atoms' volume. So small a cell can't hold a shallow, hydrogen-like state. A state with no unpaired electron is spin-restricted. Each method has its own state of each charge, which is the lowest that it found, except that one with a spread carrier has to be 0.7 eV lower to count, and one with a carrier trapped elsewhere 0.5 eV. Charges that weren't tried can be lower, as the film itself can trap further carriers. A bond is any contact within 0.45 Å of the covalent radii's sum that no third atom bridges at over 80°. Formation energies have the Fermi level at the method's own valence edge, and exchange atoms with N₂ molecules and O₂ molecules. They leave out what the glass itself gained, where undoing the defect shows a gain. An atom's spin or share is that in its Voronoi cell.", "charges_tried": ["+1", "0", "−1"], "site": "3 of 6", "place_angstrom": [2.98, 9.26, 1.77], "bonds_of_the_O_that_was_there_in_r2scan": "Al at 1.70, Mg at 1.98, Mg at 2.03, Mg at 2.11 Å", "the_host_cells_atoms_by_number_of_bonds_in_r2scan": {"Al": {"4": 21, "5": 7, "6": 2}, "Mg": {"4": 1, "5": 12, "6": 2}, "O": {"2": 1, "3": 33, "4": 24, "5": 2}}, "structure_before_relaxing_made_from_the_r2scan_host": {"lattice_angstrom": [[10.257, -0.256, -0.118], [-0.259, 10.876, 0.151], [-0.118, 0.155, 10.275]], "positions_angstrom": {"Al1": [0.08, 9.85, 8.34], "Al2": [6.68, 8.64, 2.42], "Al3": [3.93, 1.21, 4.32], "Al4": [9.48, 2.02, 6.4], "Al5": [6.28, 7.71, 5.24], "Al6": [9.36, 8.42, 5.81], "Al7": [4.27, 3.64, 5.58], "Al8": [3.64, 8.59, 7.14], "Al9": [1.14, 7.04, 7.9], "Al10": [1.78, 1.08, 2.44], "Al11": [5.8, 4.53, 0.41], "Al12": [5.27, 0.43, 6.73], "Al13": [1.16, 3.9, 8.46], "Al14": [3.77, 10.62, 1.13], "Al15": [3.07, 3.81, 2.87], "Al16": [6.64, 5.72, 3.09], "Al17": [9.56, 0.28, 4.12], "Al18": [2.87, 5.58, 10.23], "Al19": [6.79, 10.56, 4.98], "Al20": [8.69, 4.76, 9.25], "Al21": [5.14, 2.03, 1.68], "Al22": [5.71, 8.4, 9.66], "Al23": [9.44, 7.4, 2.66], "Al24": [7.99, 2.78, 1.18], "Al25": [7.28, 2.84, 4.12], "Al26": [9.57, 4.56, 3.01], "Al27": [2.18, 1.19, 9.65], "Al28": [8.18, 6.97, 7.84], "Al29": [7.14, -0.04, 0.46], "Al30": [7.73, 10.25, 8.13], "Mg31": [1.93, 0.37, 6.34], "Mg32": [3.72, 7.47, 2.18], "Mg33": [9.62, 1.3, 9.29], "Mg34": [0.47, 7.15, 0.47], "Mg35": [3.81, 6.49, 5.07], "Mg36": [9.17, 4.87, 5.99], "Mg37": [2.66, 8.81, 10.04], "Mg38": [5.04, 6.29, 7.92], "Mg39": [1.63, 9.12, 3.28], "Mg40": [6.68, 3.42, 6.85], "Mg41": [9.62, 10.1, 1.17], "Mg42": [0.87, 3.24, 1.13], "Mg43": [4.36, 3.18, 8.61], "Mg44": [1.13, 6.76, 5.01], "Mg45": [1.37, 3.26, 5.03], "O46": [3.25, 1.27, 1.29], "O47": [4.48, 5.37, 9.58], "O48": [2.63, 7.43, 3.85], "O49": [1.04, 8.44, 9.01], "O50": [4.62, 4.54, 7.04], "O51": [3.19, 4.61, 4.5], "O52": [8.31, 3.09, 5.68], "O53": [8.67, 1.04, 7.57], "O54": [1.17, 0.63, 8.26], "O55": [7.57, 4.23, 0.18], "O56": [0.3, 1.49, 5.36], "O57": [2.46, 2.87, 9.02], "O58": [6.73, 2.59, 2.36], "O59": [9.47, 3.14, 2.0], "O60": [7.78, 7.21, 5.97], "O61": [6.44, 10.02, 9.43], "O62": [7.67, 7.18, 2.67], "O63": [0.44, 3.57, 6.93], "O64": [4.27, 2.52, 3.14], "O65": [5.5, 8.2, 1.16], "O66": [8.5, 9.8, 5.03], "O67": [2.54, 6.92, 0.66], "O68": [5.88, 3.38, 5.03], "O69": [8.71, 8.76, 7.62], "O70": [1.73, 5.55, 8.79], "O71": [5.24, 2.89, 0.17], "O72": [3.17, 2.18, 5.63], "O73": [6.64, 7.19, 8.77], "O74": [5.64, 0.32, 1.32], "O75": [7.9, 4.92, 7.66], "O76": [9.32, 6.39, 9.23], "O77": [0.14, 8.65, 1.71], "O78": [5.43, 0.59, 4.91], "O79": [5.48, 1.95, 7.55], "O80": [5.45, 5.27, 1.91], "O81": [2.43, 11.02, 3.89], "O82": [-0.14, 8.08, 4.34], "O83": [3.36, -0.14, 9.6], "O84": [0.92, 1.26, 0.61], "O85": [2.45, 7.29, 6.71], "O86": [10.0, 3.5, 9.45], "O87": [0.29, 0.18, 2.87], "O88": [7.74, 9.83, 1.75], "O89": [5.58, 6.46, 4.23], "O90": [3.52, 10.31, 6.87], "O91": [0.55, 9.61, 6.58], "O92": [10.09, 6.56, 6.64], "O93": [2.58, 4.32, 1.26], "O94": [8.13, 1.36, 0.19], "O95": [7.96, 1.1, 4.1], "O96": [-0.27, 6.12, 2.09], "O97": [4.14, 8.21, 8.82], "O98": [6.49, 10.28, 6.78], "O99": [9.13, 10.2, 9.5], "O100": [7.89, 4.6, 3.61], "O101": [4.93, 7.65, 6.36], "O102": [0.27, 4.95, 4.59], "O103": [1.63, 2.76, 3.06], "O104": [6.18, 9.08, 4.08], "N105": [2.98, 9.26, 1.77]}}, "gap_in_hse06_ev": 5.14, "gap_in_r2scan_ev": 4.09, "levels": [{"charges": "+1/0", "above_valence_edge_in_hse06_ev": 2.02, "below_conduction_edge_in_hse06_ev": 3.12, "above_valence_edge_in_r2scan_ev": 0.95}, {"charges": "0/−1", "above_valence_edge_in_hse06_ev": 2.69, "below_conduction_edge_in_hse06_ev": 2.45, "above_valence_edge_in_r2scan_ev": 1.91}], "vertical_levels": [{"from_charge": "0", "to_charge": "+1", "above_valence_edge_in_hse06_ev": -0.16, "below_conduction_edge_in_hse06_ev": 5.3, "notes_on_hse06": ["Here it lies within the valence band."]}, {"from_charge": "0", "to_charge": "−1", "above_valence_edge_in_hse06_ev": 4.18, "below_conduction_edge_in_hse06_ev": 0.95}, {"from_charge": "−1", "to_charge": "0", "above_valence_edge_in_hse06_ev": 1.2, "below_conduction_edge_in_hse06_ev": 3.93}], "u_by_charge_in_hse06_ev": {"0": 0.67}, "states_in_hse06": [{"charge": "+1", "unpaired_electrons": 0, "carriers": "on or beside the defect", "lowest_of_the_charges_tried_at_fermi_levels": "below 2.02 eV", "formation_energy_in_hse06_ev": 3.85, "formation_energy_in_r2scan_ev": 4.86, "correction_included_in_hse06_ev": 0.2, "bonds_of_the_added_N": "O at 1.51, Al at 1.80, Mg at 1.97, Al at 2.02 Å", "new_bonds_between_anions": ["O81–N105 at 1.52 Å"], "other_minima": [{"uncorrected_energy_over_this_in_hse06_ev": 0.57, "unpaired_electrons": 2}], "unpaired_electrons_tried_in_either_method": [0, 2], "starts": {"HSE06": 3, "r²SCAN": 16}, "largest_force_ev_per_angstrom": 0.042, "relaxed_positions_of_atoms_that_moved_over_0.15_angstrom": {"Al3": [4.11, 1.35, 4.29], "Al10": [1.82, 0.96, 2.33], "Al14": [3.78, 10.72, 1.3], "Al21": [5.16, 2.14, 1.57], "Mg32": [3.93, 7.09, 2.29], "Mg37": [2.7, 8.7, 9.89], "Mg39": [1.39, 8.83, 3.27], "O46": [3.36, 1.5, 1.09], "O65": [5.34, 8.34, 1.19], "O67": [2.62, 7.02, 0.76], "O71": [5.37, 3.0, 0.08], "O80": [5.41, 5.42, 1.84], "O81": [2.67, 11.08, 3.83], "O83": [3.21, -0.34, 9.9], "O89": [5.49, 6.53, 4.14], "N105": [2.68, 10.16, 2.62]}}, {"charge": "0", "unpaired_electrons": 1, "carriers": "on or beside the defect", "lowest_of_the_charges_tried_at_fermi_levels": "above 2.02 eV and below 2.69 eV", "formation_energy_in_hse06_ev": 5.87, "formation_energy_in_r2scan_ev": 5.81, "bonds_of_the_added_N": "Al at 1.78, Mg at 2.04, Mg at 2.06, Mg at 2.39 Å", "atoms_with_most_spin": [{"atom": "N105", "spin": 0.83}], "unpaired_electrons_tried_in_either_method": [1], "starts": {"HSE06": 2, "r²SCAN": 15}, "largest_force_ev_per_angstrom": 0.014, "relaxed_positions_of_atoms_that_moved_over_0.15_angstrom": {"Mg32": [3.58, 7.59, 2.23], "Mg39": [1.42, 9.15, 3.4], "N105": [2.78, 9.46, 1.92]}}, {"charge": "−1", "unpaired_electrons": 0, "lowest_of_the_charges_tried_at_fermi_levels": "above 2.69 eV", "formation_energy_in_hse06_ev": 8.55, "formation_energy_in_r2scan_ev": 7.72, "correction_included_in_hse06_ev": 0.2, "bonds_of_the_added_N": "Al at 1.75, Mg at 2.03, Mg at 2.03, Mg at 2.19 Å", "unpaired_electrons_tried_in_either_method": [0], "starts": {"HSE06": 1, "r²SCAN": 8}, "largest_force_ev_per_angstrom": 0.022, "relaxed_positions_of_atoms_that_moved_over_0.15_angstrom": {"Al10": [1.97, 0.84, 2.41], "Al23": [9.32, 7.31, 2.64], "Mg31": [1.95, 0.27, 6.14], "Mg32": [3.46, 7.85, 2.17], "Mg37": [2.57, 8.97, 10.03], "Mg39": [1.36, 9.14, 3.31], "Mg42": [0.94, 3.11, 1.19], "O46": [3.35, 1.45, 1.3], "O77": [-0.08, 8.58, 1.68], "O81": [2.4, 11.1, 4.17], "O83": [3.46, 0.01, 9.49], "N105": [2.57, 9.64, 1.78]}}]}